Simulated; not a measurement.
{"formula": "Na5CuO2(OH)2", "space_group": "Pnma", "property": "orbital make-up of the electronic states", "method": {"name": "r²SCAN, with Löwdin's projections of the states", "program": "our DFT code", "known_error": "In our tests on 61 crystals, our DFT code and VASP agreed within 0.05 eV on a centre and 1 point on a share nine times in ten, but another choice of orbitals often changes a share by 10 to 60% of itself, and typically moves a centre by 0.1 eV, or by 0.3 for an early metal's d and 0.7 for a metal's p."}, "notes": ["Our DFT code projects the states on free atoms' orbitals, made orthogonal by Löwdin's method, and our own script averages over energy, so counts and shares are approximate.", "A shell's centre is the mean energy of the middle 80% of its filled states, over all its element's atoms, and its marks are the means around their 10% and 90% points. Its count includes its share of the bonds, so a formally empty shell has one too.", "What a shell has below the lowest energy that is counted, as in the 2s bands of N, O and F, is left out, so its count can be short.", "Energies are from the valence-band top, and states are counted down to −12 eV. A shell may have gaps between its marks, so its centre is a mean and needn't be a level. Weight in a distant band can pull a mark far out, and the centre too.", "The shares of the highest filled and the lowest empty state are means over any states that are degenerate with them. Those within 0.3 eV can differ, since a flatter band nearby can outweigh that state.", "The remaining notes are on the crystal's structure and ground state.", "r²SCAN puts Cu's and Ag's filled d levels too high, so such a compound's gap is typically 0.8 to 1.5 eV too narrow, and can close."], "caution": "Some of these results are doubtful; see the notes after them.", "structure": {"cell": {"a": 5.992, "b": 8.779, "c": 11.879}, "sites": [["Na", "4c", 0.0557, 0.25, 0.0424], ["Na", "4c", 0.4159, 0.25, 0.2295], ["Na", "4c", 0.4243, 0.25, 0.7033], ["Na", "8d", 0.2456, 0.0051, 0.3601], ["Cu", "4c", 0.0023, 0.25, 0.5244], ["O", "4c", 0.195, 0.25, 0.411], ["O", "4c", 0.2701, 0.25, 0.8786], ["O", "8d", 0.133, 0.0473, 0.1728], ["H", "8d", 0.2423, 0.0054, 0.1216]], "relaxed_in": "r²SCAN", "starting_structure": "a measured one from the Crystallography Open Database"}, "values": {"filled_shells": {"Cu 3d": {"electrons_per_atom": 9.5, "centre_eV": -1.49, "lower_mark_eV": -3.4, "upper_mark_eV": -0.1}, "O 2p": {"electrons_per_atom": 5.3, "centre_eV": -2.93, "lower_mark_eV": -5.8, "upper_mark_eV": -1.1}, "H 1s": {"electrons_per_atom": 0.3, "centre_eV": -6.4, "lower_mark_eV": -6.5, "upper_mark_eV": -6.0}}, "shares_within_0.3_eV_of_the_valence_band_top_percent": {"Cu 3d": 52, "O 2p": 44, "the rest": 4}, "shares_within_0.3_eV_of_the_conduction_band_bottom_percent": {"Cu 3d": 19, "O 2p": 13, "H 1s": 4, "the rest": 65}, "shares_of_the_highest_filled_state_percent": {"Cu 3d": 49, "O 2p": 48, "the rest": 2}, "shares_of_the_lowest_empty_state_percent": {"Cu 3d": 23, "O 2p": 9, "H 1s": 3, "the rest": 65}}, "ground_state": {"method": "r²SCAN", "program": "our DFT code", "energy_above_hull_meV_per_atom": 0, "magnetic_order": "none"}, "notes_on_the_results": {"notes": ["The rest of the states lies in shells that aren't named, such as most elements' outer s, or in no orbital, as between the atoms. At the conduction-band bottom it is so large that the named shells are a poor description. Most metals' empty p shells aren't projected on, so their neighbours' counts and shares take in part of that weight."]}, "run_times": {"this_property": ["Our DFT code, r²SCAN single point with density of states (48 atoms, 45 k-points, 350-point k-mesh for the density of states): 79 s on 16 vCPUs (AMD EPYC)."]}}